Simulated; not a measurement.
{"formula": "La12Rh6In", "space_group": "Im-3", "property": "orbital make-up of the electronic states", "method": {"name": "r²SCAN, with Löwdin's projections of the states", "program": "our DFT code", "known_error": "In our tests on 61 crystals, our DFT code and VASP agreed within 0.05 eV on a centre and 1 point on a share nine times in ten, but another choice of orbitals often changes a share by 10 to 60% of itself, and typically moves a centre by 0.1 eV, or by 0.3 for an early metal's d and 0.7 for a metal's p."}, "notes": ["Our DFT code projects the states on free atoms' orbitals, made orthogonal by Löwdin's method, and our own script averages over energy, so counts and shares are approximate.", "A shell's centre is the mean energy of the middle 80% of its filled states, over all its element's atoms, and its marks are the means around their 10% and 90% points. Its count includes its share of the bonds, so a formally empty shell has one too.", "Energies are from the Fermi level, and states are counted down to −12 eV, or −17 for La 5d, In 5s and In 5p. A shell may have gaps between its marks, so its centre is a mean and needn't be a level. Weight in a distant band can pull a mark far out, and the centre too.", "Densities of states are of both spins, and are converged to about 5%, except beside narrow peaks and in dips. Those at the Fermi level are averaged over about 0.1 eV, so beside a steep edge they take in its tail.", "The rest of the states lies in shells that aren't named, such as most elements' outer s, or in no orbital, as between the atoms. Most metals' empty p shells aren't projected on, so their neighbours' counts and shares take in part of that weight.", "The d shell of La is wide enough to take in part of the neighbours' states, so its weight in the filled states and at the Fermi level can be too high.", "The f shell of La is empty in the free atom, so its count is mixed in from other states, and its weight in the filled states and at the Fermi level depends much on the projection.", "These states are calculated without spin–orbit coupling, which would split In 5p."], "values": {"filled_shells": {"La 5d": {"electrons_per_atom": 2.1, "centre_eV": -1.65, "lower_mark_eV": -3.3, "upper_mark_eV": -0.2}, "La 4f": {"electrons_per_atom": 0.2, "centre_eV": -1.71, "lower_mark_eV": -3.1, "upper_mark_eV": -0.2}, "Rh 4d": {"electrons_per_atom": 8.3, "centre_eV": -2.53, "lower_mark_eV": -3.3, "upper_mark_eV": -1.5}, "In 5s": {"electrons_per_atom": 1.3, "centre_eV": -5.16, "lower_mark_eV": -5.3, "upper_mark_eV": -3.0}, "In 5p": {"electrons_per_atom": 2.3, "centre_eV": -1.07, "lower_mark_eV": -2.4, "upper_mark_eV": -0.2}}, "states_at_the_fermi_level_per_eV_per_atom": 0.93, "mean_states_per_eV_per_atom_in_ranges_from_the_fermi_level": {"−1.5 to 0 eV": 0.85, "−0.3 to 0 eV": 1.03, "0 to 0.3 eV": 0.61, "0 to 1.5 eV": 1.1}, "shares_at_the_fermi_level_percent": {"La 5d": 61, "Rh 4d": 11, "In 5p": 6, "La 4f": 6, "the rest": 16}, "states_at_the_fermi_level_per_eV_per_atom_of_its_element": {"La 5d": 0.9, "La 4f": 0.083, "Rh 4d": 0.33, "In 5s": 0.006, "In 5p": 1.14}}, "structure": {"cell": {"a": 10.372}, "sites": [["La", "24g", 0, 0.1839, 0.3109], ["Rh", "12e", 0.1384, 0, 0.5], ["In", "2a", 0, 0, 0]], "relaxed_in": "r²SCAN", "starting_structure": "a calculated one from the Alexandria database"}, "ground_state": {"method": "r²SCAN", "program": "our DFT code", "energy_above_hull_meV_per_atom": 19, "magnetic_order": "none"}, "notes_on_the_results": {"notes": ["Within 1.5 eV of the Fermi level the density of states, per eV and atom and averaged over about 0.1 eV, is highest (1.80) at +1.25 eV. Within 1.5 eV of the Fermi level it is lowest (0.50) at the lower end of that range."]}, "run_times": {"this_property": ["Our DFT code, r²SCAN single point with density of states (19 atoms, 5×5×5 k-mesh, 9×9×9 k-mesh for the density of states): 94 s on 16 vCPUs (Intel Xeon)."]}}